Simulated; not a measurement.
{"material": "ErPt₃ on SiGe(001)", "family": "metallic compounds on silicon and germanium", "design": {"semiconductor": "SiGe", "face": "(001)", "contact": "ErPt3"}, "name": "ErPt₃ on SiGe(001)", "semiconductor": "SiGe", "semiconductor_face": "(001)", "contact": "ErPt3", "contact_structure": "relaxed from COD 1524324", "contact_space_group": "Pm-3m", "spin": "none, so any magnetic order is left out", "terminating_element": null, "segregated_element": null, "method": "Periodic cells of alternating semiconductor and contact, each with two interfaces and its own orientation of the contact, which takes the strain. The learned potential PET-MAD chose each cell's endings and arrangement. Our DFT code then relaxed all but the semiconductor's middle in r²SCAN (PAW, 480 eV). A barrier joins r²SCAN's Fermi level to the bulk's HSE06 band edges through the electrostatic potential in that middle, with spin–orbit coupling in the valence edge. It and the interface energy are means of the cell's two interfaces. The interface energy is against the bulk semiconductor and the strained contact, whose strain energy is the learned potential's, at the chemical potentials given, and against the pure element for any added atoms. A relaxation has settled once its forces are under 0.12 eV/Å and the next step promises under 0.03 eV, or once they are under 0.35 eV/Å and two steps have gained under 0.03 eV.", "check_against_measurements": {"summary": "This method failed its comparison with measurements on such contacts. Against published barriers of 12 compound contacts on Si and Ge, half of them sputtered nitrides and most with one reading, it was 0.30 eV off (root mean square). The difference between two contacts was 0.36 eV off, which is worse than the 0.26 eV of predicting none, and had the right sign in only 7 of 18 pairs that differ by 0.2 eV or more. Three of the nitrides, including the worst miss, had an amorphous layer at the interface, which the calculation lacks, but it fails without them too. SiGe and interface energies are unchecked. So these values are this method's, and aren't known to be a real contact's.", "properties": {}}, "known_limit": "Where our DFT code holds a lanthanide's 4f shell in the core, it uses pslibrary's PAW files with an added f projector. That projector was set by agreement with VASP, so a repeat in VASP isn't wholly independent.", "notes": ["the 4f electrons of Er are held in the core, as for a trivalent atom", "every interface is clean and at 0 K; the search lets the outer 3 to 4 Å of each crystal mix, which for a reactive metal can take up most or all of the contact, as that may be only 11 Å thick", "the search is short and can miss the lowest arrangement, and the barriers have no image lowering or band bending", "the k-mesh is shifted to leave out the zone's centre, so states at a band's very edge aren't sampled; a negative barrier means that the Fermi level lies in the band, and its size is rough", "VASP supplied the band edges' small steps from the k-mesh to the true extrema, and the spin–orbit shift", "the learned potential was given Y in place of Er", "SiGe is an ordered crystal, which stands for the alloy with equal parts"], "caution": "Some of these results are doubtful; see the notes after them.", "electron_barrier_eV": 0.76, "hole_barrier_eV": 0.27, "hse06_band_gap_eV": 1.03, "interface_energy_J_per_m2": -0.08, "values_are": "means over the cells", "cells_without_a_result": 0, "barrier_standard_error_eV": 0.07, "barrier_standard_error_is": "from the 0.14 eV by which such a contact's cells usually scatter", "chemical_potentials_against_the_elements_eV": {"Si": 0.01, "Ge": 0.01, "Er": -2.32, "Pt": -0.77}, "cells": [{"contact_face": "(110)", "contact_strains_percent": [2.3, -3.6], "area_angstrom2": 92.2, "formula": "Er21Ge54Pt61Si61", "electron_barrier_eV": 0.83, "hole_barrier_eV": 0.21, "interface_energy_J_per_m2": 0.03, "rough_electron_barriers_at_the_semiconductors_upper_and_lower_faces_from_the_field_in_its_middle_eV": [0.96, 0.69], "k_mesh": [6, 2, 1], "largest_force_eV_per_angstrom": 0.054, "relaxation_settled": true, "thickest_mixed_layer_angstrom": 4.4, "contact_atoms": 82, "contact_atoms_over_3.6_angstrom_from_the_semiconductors": 40, "structure_from_the_learned_potential": {"lattice_angstrom": [[3.921, 3.921, 0.0], [-11.762, 11.762, 0.0], [-1.303, 0.047, 41.844]], "species": ["Pt", "Pt", "Pt", "Pt", "Pt", "Pt", "Pt", "Pt", "Er", "Pt", "Pt", "Er", "Er", "Er", "Si", "Si", "Pt", "Pt", "Pt", "Pt", "Pt", "Si", "Pt", "Er", "Si", "Ge", "Pt", "Si", "Pt", "Si", "Si", "Pt", "Ge", "Pt", "Ge", "Ge", "Ge", "Ge", "Si", "Si", "Si", "Si", "Si", "Si", "Ge", "Ge", "Ge", "Ge", "Ge", "Ge", "Si", "Si", "Si", "Si", "Si", "Si", "Ge", "Ge", "Ge", "Ge", "Ge", "Ge", "Si", "Si", "Si", "Si", "Si", "Si", "Ge", "Ge", "Ge", "Ge", "Ge", "Ge", "Si", "Si", "Si", "Si", "Si", "Si", "Ge", "Ge", "Ge", "Ge", "Ge", "Ge", "Si", "Si", "Si", "Si", "Si", "Si", "Ge", "Ge", "Ge", "Ge", "Ge", "Ge", "Si", "Si", "Si", "Si", "Si", "Si", "Ge", "Ge", "Ge", "Ge", "Ge", "Ge", "Si", "Si", "Si", "Si", "Si", "Si", "Ge", "Ge", "Ge", "Ge", "Ge", "Ge", "Si", "Si", "Si", "Si", "Si", "Si", "Ge", "Ge", "Si", "Si", "Ge", "Ge", "Ge", "Pt", "Ge", "Pt", "Pt", "Pt", "Pt", "Si", "Si", "Er", "Si", "Er", "Si", "Er", "Er", "Pt", "Pt", "Pt", "Pt", "Pt", "Pt", "Pt", "Pt", "Pt", "Pt", "Er", "Er", "Er", "Pt", "Pt", "Er", "Pt", "Pt", "Pt", "Pt", "Pt", "Pt", "Pt", "Pt", "Er", "Er", "Er", "Er", "Pt", "Pt", "Pt", "Pt", "Pt", "Pt", "Pt", "Pt", "Pt", "Pt", "Pt", "Pt", "Er", "Er", "Er", "Er", "Pt", "Pt", "Pt", "Pt"], "cartesian_positions_angstrom": [[0.076, 0.756, -16.8], [-8.701, 9.599, -16.737], [1.956, 2.637, -16.797], [-6.839, 11.443, -16.699], [-5.865, 6.638, -16.636], [-0.961, 5.596, -16.693], [-3.905, 8.579, -16.623], [-2.884, 3.661, -16.667], [-3.507, 6.115, -15.208], [-1.555, 8.096, -15.193], [1.488, 5.108, -15.239], [-9.285, 11.981, -15.156], [-0.338, 3.025, -15.065], [-6.193, 9.108, -14.963], [-5.932, 12.636, -14.967], [3.221, 3.411, -14.976], [-3.242, 10.102, -14.212], [-0.904, 5.681, -13.831], [-2.89, 3.56, -13.815], [-7.393, 13.755, -13.477], [-4.738, 12.33, -12.961], [-2.155, 7.484, -12.938], [-4.832, 5.448, -12.58], [1.915, 4.783, -12.415], [-6.575, 7.389, -12.22], [-9.287, 12.494, -12.144], [0.524, 2.226, -12.221], [-1.04, 4.026, -12.146], [-4.219, 8.084, -12.06], [-6.715, 12.283, -11.56], [-3.342, 3.914, -11.489], [-6.319, 9.907, -11.436], [-8.689, 10.23, -11.14], [-8.073, 14.112, -10.561], [-3.662, 9.912, -10.49], [-3.902, 6.205, -10.357], [-0.032, 5.793, -10.365], [0.004, 0.972, -10.099], [-6.16, 13.825, -9.159], [-5.717, 9.914, -9.162], [-9.767, 13.666, -9.016], [-1.943, 5.936, -9.001], [1.941, 5.715, -8.976], [-5.788, 5.911, -8.925], [-5.883, 11.838, -7.75], [-1.964, 3.88, -7.695], [-5.871, 7.954, -7.686], [-9.747, 11.733, -7.61], [-1.934, 7.864, -7.565], [1.875, 3.819, -7.546], [-7.851, 7.877, -6.296], [-7.791, 11.752, -6.253], [0.036, 7.835, -6.234], [-3.94, 7.858, -6.241], [0.002, -0.011, -6.254], [-0.062, 3.911, -6.213], [-7.841, 9.802, -4.852], [-7.841, 13.722, -4.852], [-3.921, 5.881, -4.852], [-3.921, 9.802, -4.852], [0.0, 1.96, -4.852], [0.0, 5.881, -4.852], [-5.881, 5.881, -3.465], [-5.881, 9.802, -3.465], [1.96, 5.881, -3.465], [-1.96, 5.881, -3.465], [-9.802, 9.802, -3.465], [1.96, 1.96, -3.465], [-5.881, 7.841, -2.079], [-5.881, 11.762, -2.079], [-1.96, 3.921, -2.079], [-1.96, 7.841, -2.079], [-9.802, 11.762, -2.079], [1.96, 3.921, -2.079], [0.0, 7.841, -0.693], [-3.921, 7.841, -0.693], [0.0, 0.0, -0.693], [0.0, 3.921, -0.693], [-3.921, 11.762, -0.693], [-7.841, 11.762, -0.693], [-3.921, 5.881, 0.693], [-3.921, 9.802, 0.693], [0.0, 1.96, 0.693], [0.0, 5.881, 0.693], [-7.841, 9.802, 0.693], [-7.841, 13.722, 0.693], [1.96, 5.881, 2.079], [-1.96, 5.881, 2.079], [-9.802, 9.802, 2.079], [1.96, 1.96, 2.079], [-5.881, 5.881, 2.079], [-5.881, 9.802, 2.079], [-1.96, 3.921, 3.465], [-1.96, 7.841, 3.465], [-9.802, 11.762, 3.465], [1.96, 3.921, 3.465], [-5.881, 7.841, 3.465], [-5.881, 11.762, 3.465], [0.0, 0.0, 4.852], [0.0, 3.921, 4.852], [-3.921, 11.762, 4.852], [-7.841, 11.762, 4.852], [0.0, 7.841, 4.852], [-3.921, 7.841, 4.852], [0.015, 1.96, 6.246], [-0.026, 5.881, 6.249], [-7.811, 9.81, 6.244], [-7.85, 13.73, 6.227], [-3.959, 5.851, 6.257], [-3.883, 9.807, 6.243], [-9.802, 9.854, 7.589], [1.955, 5.865, 7.612], [-5.827, 9.818, 7.63], [-2.009, 5.821, 7.643], [1.978, 1.995, 7.655], [-1.974, 9.74, 7.718], [-5.867, 11.83, 8.962], [-5.818, 7.864, 9.024], [-9.82, 11.787, 9.019], [-1.914, 3.852, 9.044], [1.965, 3.961, 9.06], [-2.125, 7.708, 9.1], [-7.801, 8.175, 10.287], [-0.031, 7.515, 10.292], [-7.812, 11.877, 10.343], [0.009, 0.236, 10.458], [0.041, 3.771, 10.516], [-4.093, 7.658, 10.778], [-7.904, 13.872, 11.634], [-4.566, 5.386, 11.649], [-7.464, 10.056, 11.739], [-0.073, 5.715, 11.773], [0.127, 2.001, 12.136], [-3.49, 10.955, 12.31], [-2.337, 6.088, 12.498], [-5.582, 8.703, 12.62], [-9.649, 9.832, 12.755], [-2.816, 8.611, 12.797], [-5.84, 11.322, 13.324], [-9.377, 13.938, 13.568], [-0.227, 5.699, 14.119], [-7.503, 12.624, 14.569], [-4.368, 9.706, 14.575], [-4.843, 6.449, 14.594], [1.454, 4.098, 14.586], [-1.618, 3.162, 14.617], [-1.881, 7.434, 14.625], [-10.814, 11.798, 14.716], [-7.657, 9.178, 14.806], [-2.308, 5.725, 16.18], [-0.224, 7.784, 16.186], [0.743, 2.643, 16.279], [-6.229, 13.502, 16.406], [-3.241, 10.655, 16.385], [-8.264, 11.478, 16.441], [-5.271, 8.613, 16.433], [2.738, 4.758, 16.407], [-1.752, 3.292, 17.65], [-4.668, 6.172, 17.693], [0.2, 5.229, 17.632], [-5.732, 11.066, 17.829], [-2.72, 8.144, 17.742], [-7.691, 9.101, 17.848], [-10.603, 12.024, 17.833], [-8.634, 13.982, 17.831], [-8.145, 11.545, 19.34], [0.663, 2.764, 19.208], [-2.23, 5.691, 19.183], [-5.181, 8.615, 19.278], [-6.188, 13.493, 19.339], [2.618, 4.707, 19.238], [-0.27, 7.644, 19.175], [-3.235, 10.568, 19.268], [-10.603, 12.054, 20.75], [-1.774, 3.244, 20.694], [-4.695, 6.163, 20.69], [-7.628, 9.082, 20.797], [-8.635, 14.006, 20.768], [0.188, 5.204, 20.634], [-2.727, 8.121, 20.689], [-5.672, 11.048, 20.791], [-6.161, 13.499, 22.241], [2.619, 4.709, 22.169], [-0.307, 7.65, 22.153], [-3.209, 10.551, 22.225], [-8.119, 11.544, 22.254], [0.675, 2.758, 22.166], [-2.271, 5.691, 22.155], [-5.168, 8.595, 22.222], [-8.6, 13.994, 23.698], [0.154, 5.221, 23.579], [-2.728, 8.101, 23.671], [-5.648, 11.039, 23.745], [-10.586, 12.064, 23.695], [-1.806, 3.263, 23.672], [-4.7, 6.151, 23.672], [-7.578, 9.057, 23.786]]}, "structure_relaxed_in_r2scan": {"lattice_angstrom": [[3.921, 3.921, 0.0], [-11.762, 11.762, 0.0], [-1.289, 0.084, 41.572]], "species": ["Pt", "Pt", "Pt", "Pt", "Pt", "Pt", "Pt", "Pt", "Er", "Pt", "Pt", "Er", "Er", "Er", "Si", "Si", "Pt", "Pt", "Pt", "Pt", "Pt", "Si", "Pt", "Er", "Si", "Ge", "Pt", "Si", "Pt", "Si", "Si", "Pt", "Ge", "Pt", "Ge", "Ge", "Ge", "Ge", "Si", "Si", "Si", "Si", "Si", "Si", "Ge", "Ge", "Ge", "Ge", "Ge", "Ge", "Si", "Si", "Si", "Si", "Si", "Si", "Ge", "Ge", "Ge", "Ge", "Ge", "Ge", "Si", "Si", "Si", "Si", "Si", "Si", "Ge", "Ge", "Ge", "Ge", "Ge", "Ge", "Si", "Si", "Si", "Si", "Si", "Si", "Ge", "Ge", "Ge", "Ge", "Ge", "Ge", "Si", "Si", "Si", "Si", "Si", "Si", "Ge", "Ge", "Ge", "Ge", "Ge", "Ge", "Si", "Si", "Si", "Si", "Si", "Si", "Ge", "Ge", "Ge", "Ge", "Ge", "Ge", "Si", "Si", "Si", "Si", "Si", "Si", "Ge", "Ge", "Ge", "Ge", "Ge", "Ge", "Si", "Si", "Si", "Si", "Si", "Si", "Ge", "Ge", "Si", "Si", "Ge", "Ge", "Ge", "Pt", "Ge", "Pt", "Pt", "Pt", "Pt", "Si", "Si", "Er", "Si", "Er", "Si", "Er", "Er", "Pt", "Pt", "Pt", "Pt", "Pt", "Pt", "Pt", "Pt", "Pt", "Pt", "Er", "Er", "Er", "Pt", "Pt", "Er", "Pt", "Pt", "Pt", "Pt", "Pt", "Pt", "Pt", "Pt", "Er", "Er", "Er", "Er", "Pt", "Pt", "Pt", "Pt", "Pt", "Pt", "Pt", "Pt", "Pt", "Pt", "Pt", "Pt", "Er", "Er", "Er", "Er", "Pt", "Pt", "Pt", "Pt"], "cartesian_positions_angstrom": [[0.067, 0.722, -16.644], [-8.721, 9.571, -16.633], [1.952, 2.613, -16.652], [-6.852, 11.413, -16.59], [-5.883, 6.564, -16.508], [-0.952, 5.551, -16.593], [-3.916, 8.547, -16.498], [-2.906, 3.6, -16.572], [-3.449, 6.047, -15.2], [-1.499, 8.026, -15.188], [1.527, 5.059, -15.124], [-9.29, 11.96, -15.099], [-0.39, 3.075, -15.05], [-6.212, 8.997, -14.962], [-5.94, 12.609, -14.892], [3.234, 3.356, -14.873], [-3.25, 9.958, -14.103], [-0.926, 5.686, -13.735], [-2.852, 3.52, -13.76], [-7.362, 13.73, -13.391], [-4.821, 12.09, -12.907], [-2.198, 7.573, -12.936], [-4.696, 5.435, -12.586], [1.901, 4.888, -12.338], [-6.559, 7.392, -12.213], [-9.261, 12.436, -12.093], [0.584, 2.218, -12.184], [-1.005, 4.004, -12.072], [-4.249, 8.075, -11.979], [-6.714, 12.293, -11.418], [-3.274, 3.885, -11.42], [-6.196, 9.954, -11.32], [-8.61, 10.136, -11.228], [-8.11, 14.131, -10.516], [-3.64, 9.919, -10.468], [-3.917, 6.2, -10.321], [-0.105, 5.766, -10.388], [-0.042, 0.967, -10.062], [-6.125, 13.799, -9.201], [-5.68, 9.889, -9.054], [-9.84, 13.681, -9.008], [-1.976, 5.929, -8.979], [1.885, 5.726, -8.99], [-5.799, 5.915, -8.877], [-5.881, 11.856, -7.723], [-1.982, 3.873, -7.689], [-5.875, 7.935, -7.63], [-9.738, 11.719, -7.644], [-1.936, 7.851, -7.555], [1.877, 3.827, -7.547], [-7.857, 7.874, -6.265], [-7.8, 11.751, -6.246], [0.031, 7.836, -6.223], [-3.924, 7.854, -6.224], [0.01, -0.016, -6.263], [-0.066, 3.914, -6.213], [-7.841, 9.802, -4.852], [-7.841, 13.722, -4.852], [-3.921, 5.881, -4.852], [-3.921, 9.802, -4.852], [0.0, 1.96, -4.852], [0.0, 5.881, -4.852], [-5.881, 5.881, -3.465], [-5.881, 9.802, -3.465], [1.96, 5.881, -3.465], [-1.96, 5.881, -3.465], [-9.802, 9.802, -3.465], [1.96, 1.96, -3.465], [-5.881, 7.841, -2.079], [-5.881, 11.762, -2.079], [-1.96, 3.921, -2.079], [-1.96, 7.841, -2.079], [-9.802, 11.762, -2.079], [1.96, 3.921, -2.079], [0.0, 7.841, -0.693], [-3.921, 7.841, -0.693], [0.0, 0.0, -0.693], [0.0, 3.921, -0.693], [-3.921, 11.762, -0.693], [-7.841, 11.762, -0.693], [-3.921, 5.881, 0.693], [-3.921, 9.802, 0.693], [0.0, 1.96, 0.693], [0.0, 5.881, 0.693], [-7.841, 9.802, 0.693], [-7.841, 13.722, 0.693], [1.96, 5.881, 2.079], [-1.96, 5.881, 2.079], [-9.802, 9.802, 2.079], [1.96, 1.96, 2.079], [-5.881, 5.881, 2.079], [-5.881, 9.802, 2.079], [-1.96, 3.921, 3.465], [-1.96, 7.841, 3.465], [-9.802, 11.762, 3.465], [1.96, 3.921, 3.465], [-5.881, 7.841, 3.465], [-5.881, 11.762, 3.465], [0.0, 0.0, 4.852], [0.0, 3.921, 4.852], [-3.921, 11.762, 4.852], [-7.841, 11.762, 4.852], [0.0, 7.841, 4.852], [-3.921, 7.841, 4.852], [-0.0, 1.961, 6.253], [-0.028, 5.882, 6.248], [-7.826, 9.806, 6.226], [-7.853, 13.733, 6.222], [-3.953, 5.854, 6.249], [-3.888, 9.81, 6.239], [-9.804, 9.86, 7.57], [1.942, 5.872, 7.625], [-5.851, 9.797, 7.594], [-2.009, 5.845, 7.638], [1.977, 1.993, 7.648], [-1.966, 9.751, 7.695], [-5.896, 11.809, 8.891], [-5.809, 7.862, 9.013], [-9.81, 11.786, 9.02], [-1.952, 3.882, 9.038], [1.957, 3.952, 9.061], [-2.134, 7.737, 9.092], [-7.856, 8.109, 10.19], [-0.053, 7.59, 10.325], [-7.788, 11.867, 10.327], [0.016, 0.209, 10.456], [0.002, 3.792, 10.489], [-4.075, 7.745, 10.796], [-7.811, 13.846, 11.652], [-4.594, 5.482, 11.684], [-7.553, 9.959, 11.596], [-0.135, 5.739, 11.748], [0.074, 2.01, 12.103], [-3.557, 11.057, 12.316], [-2.38, 6.168, 12.491], [-5.605, 8.997, 12.567], [-9.581, 10.012, 12.84], [-2.829, 8.7, 12.859], [-5.698, 11.548, 13.753], [-9.436, 13.939, 13.478], [-0.229, 5.679, 14.093], [-7.709, 12.656, 14.57], [-4.272, 9.69, 14.601], [-4.784, 6.399, 14.697], [1.42, 4.068, 14.589], [-1.656, 3.155, 14.676], [-1.849, 7.427, 14.629], [-10.859, 11.848, 14.744], [-7.493, 9.225, 14.854], [-2.293, 5.727, 16.168], [-0.225, 7.772, 16.198], [0.703, 2.66, 16.281], [-6.217, 13.452, 16.24], [-3.189, 10.648, 16.388], [-8.261, 11.453, 16.42], [-5.203, 8.612, 16.417], [2.694, 4.746, 16.374], [-1.753, 3.274, 17.644], [-4.654, 6.181, 17.711], [0.189, 5.223, 17.666], [-5.689, 11.068, 17.805], [-2.694, 8.144, 17.76], [-7.651, 9.102, 17.814], [-10.599, 11.994, 17.739], [-8.627, 13.966, 17.781], [-8.129, 11.545, 19.244], [0.684, 2.728, 19.135], [-2.229, 5.679, 19.131], [-5.169, 8.621, 19.222], [-6.172, 13.501, 19.209], [2.638, 4.682, 19.161], [-0.253, 7.643, 19.124], [-3.225, 10.582, 19.22], [-10.588, 12.041, 20.652], [-1.753, 3.228, 20.612], [-4.686, 6.165, 20.635], [-7.632, 9.095, 20.713], [-8.621, 13.997, 20.653], [0.206, 5.186, 20.565], [-2.716, 8.121, 20.614], [-5.676, 11.058, 20.692], [-6.158, 13.497, 22.132], [2.639, 4.699, 22.067], [-0.29, 7.641, 22.054], [-3.212, 10.559, 22.123], [-8.12, 11.55, 22.153], [0.693, 2.742, 22.062], [-2.251, 5.675, 22.05], [-5.177, 8.604, 22.118], [-8.607, 14.007, 23.536], [0.177, 5.208, 23.448], [-2.729, 8.094, 23.491], [-5.649, 11.036, 23.599], [-10.586, 12.069, 23.558], [-1.783, 3.248, 23.527], [-4.704, 6.147, 23.525], [-7.577, 9.042, 23.649]]}}, {"contact_face": "(110)", "contact_strains_percent": [2.3, -3.6], "area_angstrom2": 92.2, "formula": "Er20Ge54Pt60Si58", "electron_barrier_eV": 0.75, "hole_barrier_eV": 0.29, "interface_energy_J_per_m2": 0.13, "rough_electron_barriers_at_the_semiconductors_upper_and_lower_faces_from_the_field_in_its_middle_eV": [0.82, 0.68], "k_mesh": [4, 2, 1], "largest_force_eV_per_angstrom": 0.093, "relaxation_settled": true, "thickest_mixed_layer_angstrom": 4.4, "contact_atoms": 80, "contact_atoms_over_3.6_angstrom_from_the_semiconductors": 44, "structure_from_the_learned_potential": {"lattice_angstrom": [[7.841, 0.0, 0.0], [0.0, 11.762, 0.0], [-1.677, 3.749, 40.915]], "species": ["Er", "Er", "Pt", "Pt", "Pt", "Pt", "Er", "Er", "Pt", "Pt", "Pt", "Pt", "Pt", "Pt", "Pt", "Pt", "Pt", "Pt", "Si", "Si", "Er", "Er", "Er", "Er", "Si", "Si", "Pt", "Pt", "Ge", "Ge", "Ge", "Ge", "Ge", "Ge", "Si", "Si", "Si", "Si", "Si", "Si", "Ge", "Ge", "Ge", "Ge", "Ge", "Ge", "Si", "Si", "Si", "Si", "Si", "Si", "Ge", "Ge", "Ge", "Ge", "Ge", "Ge", "Si", "Si", "Si", "Si", "Si", "Si", "Ge", "Ge", "Ge", "Ge", "Ge", "Ge", "Si", "Si", "Si", "Si", "Si", "Si", "Ge", "Ge", "Ge", "Ge", "Ge", "Ge", "Si", "Si", "Si", "Si", "Si", "Si", "Ge", "Ge", "Ge", "Ge", "Ge", "Ge", "Si", "Si", "Si", "Si", "Si", "Si", "Ge", "Ge", "Ge", "Ge", "Ge", "Ge", "Si", "Si", "Si", "Si", "Si", "Si", "Ge", "Ge", "Ge", "Ge", "Ge", "Ge", "Si", "Si", "Si", "Si", "Si", "Si", "Pt", "Ge", "Ge", "Ge", "Ge", "Pt", "Pt", "Si", "Pt", "Pt", "Pt", "Si", "Ge", "Si", "Pt", "Ge", "Si", "Si", "Pt", "Pt", "Pt", "Er", "Er", "Pt", "Si", "Er", "Er", "Pt", "Pt", "Pt", "Pt", "Pt", "Pt", "Pt", "Pt", "Pt", "Pt", "Pt", "Pt", "Pt", "Er", "Er", "Er", "Er", "Pt", "Pt", "Pt", "Pt", "Pt", "Pt", "Pt", "Pt", "Pt", "Pt", "Pt", "Pt", "Er", "Er", "Er", "Er", "Pt", "Pt", "Pt", "Pt", "Pt", "Pt", "Pt", "Pt"], "cartesian_positions_angstrom": [[1.96, 7.64, -16.035], [5.879, 7.639, -16.047], [5.88, 10.518, -15.996], [1.961, 10.518, -15.993], [5.88, 4.75, -15.961], [1.961, 4.752, -15.961], [5.882, 1.762, -15.863], [1.959, 1.761, -15.861], [3.922, 0.07, -14.576], [7.841, 0.069, -14.577], [7.84, 3.419, -14.515], [3.919, 3.418, -14.513], [3.922, 9.135, -14.458], [7.84, 6.151, -14.452], [7.84, 9.134, -14.459], [3.921, 6.15, -14.45], [5.88, 7.671, -13.127], [1.959, 7.672, -13.124], [7.84, 1.696, -12.898], [3.92, 1.695, -12.897], [1.96, 4.669, -12.814], [5.881, 4.668, -12.814], [1.959, 10.766, -12.748], [5.88, 10.767, -12.747], [7.839, 7.609, -11.898], [3.92, 7.609, -11.898], [5.879, 1.908, -11.509], [1.958, 1.908, -11.511], [3.921, 9.678, -10.564], [7.841, 9.678, -10.564], [7.845, 5.594, -10.29], [3.925, 5.594, -10.29], [7.841, 2.969, -10.278], [3.92, 2.97, -10.279], [1.96, 9.77, -9.156], [5.881, 9.77, -9.156], [5.884, 2.046, -9.065], [1.964, 2.046, -9.066], [1.964, 5.844, -8.928], [5.885, 5.844, -8.927], [5.881, 11.751, -7.739], [1.961, 11.751, -7.739], [5.883, 7.879, -7.649], [1.962, 7.879, -7.649], [1.961, 3.911, -7.532], [5.882, 3.911, -7.532], [3.92, 0.007, -6.299], [3.92, 3.915, -6.192], [3.922, 7.846, -6.254], [-0.0, 0.008, -6.299], [-0.0, 3.915, -6.192], [0.001, 7.846, -6.254], [3.921, 1.96, -4.852], [3.921, 5.881, -4.852], [3.921, 9.802, -4.852], [0.0, 1.96, -4.852], [0.0, 5.881, -4.852], [0.0, 9.802, -4.852], [5.881, 9.802, -3.465], [5.881, 1.96, -3.465], [5.881, 5.881, -3.465], [1.96, 9.802, -3.465], [1.96, 1.96, -3.465], [1.96, 5.881, -3.465], [5.881, 0.0, -2.079], [5.881, 3.921, -2.079], [5.881, 7.841, -2.079], [1.96, 0.0, -2.079], [1.96, 3.921, -2.079], [1.96, 7.841, -2.079], [0.0, 7.841, -0.693], [0.0, 0.0, -0.693], [0.0, 3.921, -0.693], [3.921, 7.841, -0.693], [3.921, 0.0, -0.693], [3.921, 3.921, -0.693], [0.0, 9.802, 0.693], [0.0, 1.96, 0.693], [0.0, 5.881, 0.693], [3.921, 9.802, 0.693], [3.921, 1.96, 0.693], [3.921, 5.881, 0.693], [1.96, 5.881, 2.079], [1.96, 9.802, 2.079], [1.96, 1.96, 2.079], [5.881, 5.881, 2.079], [5.881, 9.802, 2.079], [5.881, 1.96, 2.079], [1.96, 7.841, 3.465], [1.96, 0.0, 3.465], [1.96, 3.921, 3.465], [5.881, 7.841, 3.465], [5.881, 0.0, 3.465], [5.881, 3.921, 3.465], [3.921, 3.921, 4.852], [3.921, 7.841, 4.852], [3.921, 0.0, 4.852], [7.841, 3.921, 4.852], [7.841, 7.841, 4.852], [7.841, 0.0, 4.852], [3.923, 5.863, 6.229], [3.893, 9.819, 6.22], [3.93, 1.958, 6.251], [7.847, 5.882, 6.254], [7.828, 9.796, 6.244], [7.87, 1.962, 6.273], [5.837, 9.845, 7.609], [1.954, 9.828, 7.635], [5.866, 5.853, 7.635], [5.887, 1.914, 7.647], [1.986, 5.827, 7.643], [2.003, 1.999, 7.696], [1.982, 7.821, 8.931], [5.624, 7.877, 8.937], [5.944, 3.871, 9.006], [1.975, 0.007, 9.04], [5.877, 11.732, 9.092], [2.106, 3.952, 9.151], [7.686, 7.776, 10.066], [0.056, 3.834, 10.418], [0.036, 0.02, 10.463], [3.891, 11.61, 10.49], [4.136, 4.097, 10.565], [4.16, 7.801, 10.898], [1.841, 7.765, 11.45], [7.433, 5.895, 11.517], [4.12, 1.951, 11.64], [7.807, 9.669, 11.683], [0.119, 1.963, 12.006], [3.516, 9.909, 12.066], [4.775, 5.752, 12.208], [1.846, 11.409, 13.185], [2.278, 2.0, 13.304], [5.877, 1.722, 13.437], [6.15, 9.411, 13.492], [4.552, 11.411, 13.513], [3.168, 7.451, 13.531], [6.383, 6.997, 13.605], [0.97, 6.224, 13.612], [2.851, 4.463, 13.618], [7.296, 11.466, 13.955], [5.609, 4.188, 13.95], [2.834, 11.408, 15.324], [6.962, 5.496, 15.447], [5.529, 11.386, 15.631], [0.196, 2.588, 15.644], [0.225, 8.467, 15.774], [4.2, 5.164, 15.802], [1.666, 5.602, 15.858], [4.139, 2.268, 15.911], [4.258, 8.679, 15.935], [0.311, 11.412, 16.152], [2.174, 3.888, 17.415], [2.175, 9.884, 17.523], [2.262, 7.148, 17.481], [6.092, 7.035, 17.496], [6.128, 3.953, 17.501], [2.129, 1.137, 17.562], [6.264, 1.232, 17.615], [6.261, 9.792, 17.632], [4.209, 8.461, 18.994], [4.18, 2.554, 18.972], [0.296, 8.402, 19.012], [0.286, 2.634, 19.012], [4.173, 5.485, 18.956], [4.221, 11.397, 18.857], [0.261, 5.521, 18.874], [0.278, 11.387, 19.129], [6.16, 4.072, 20.47], [6.144, 9.909, 20.505], [2.226, 4.075, 20.463], [2.276, 9.908, 20.471], [6.158, 6.94, 20.475], [6.142, 1.11, 20.497], [2.236, 6.944, 20.469], [2.268, 1.105, 20.478], [4.198, 5.51, 21.993], [4.199, 11.384, 21.912], [0.281, 5.512, 21.982], [0.288, 11.386, 21.974], [4.198, 2.602, 21.958], [4.2, 8.412, 21.975], [0.281, 2.583, 21.96], [0.284, 8.43, 21.965], [6.155, 1.091, 23.402], [6.168, 6.959, 23.492], [2.247, 1.09, 23.398], [2.237, 6.958, 23.495], [6.165, 4.065, 23.473], [6.158, 9.916, 23.418], [2.238, 4.067, 23.476], [2.245, 9.917, 23.413]]}, "structure_relaxed_in_r2scan": {"lattice_angstrom": [[7.841, 0.0, 0.0], [0.0, 11.762, 0.0], [-1.68, 3.738, 40.753]], "species": ["Er", "Er", "Pt", "Pt", "Pt", "Pt", "Er", "Er", "Pt", "Pt", "Pt", "Pt", "Pt", "Pt", "Pt", "Pt", "Pt", "Pt", "Si", "Si", "Er", "Er", "Er", "Er", "Si", "Si", "Pt", "Pt", "Ge", "Ge", "Ge", "Ge", "Ge", "Ge", "Si", "Si", "Si", "Si", "Si", "Si", "Ge", "Ge", "Ge", "Ge", "Ge", "Ge", "Si", "Si", "Si", "Si", "Si", "Si", "Ge", "Ge", "Ge", "Ge", "Ge", "Ge", "Si", "Si", "Si", "Si", "Si", "Si", "Ge", "Ge", "Ge", "Ge", "Ge", "Ge", "Si", "Si", "Si", "Si", "Si", "Si", "Ge", "Ge", "Ge", "Ge", "Ge", "Ge", "Si", "Si", "Si", "Si", "Si", "Si", "Ge", "Ge", "Ge", "Ge", "Ge", "Ge", "Si", "Si", "Si", "Si", "Si", "Si", "Ge", "Ge", "Ge", "Ge", "Ge", "Ge", "Si", "Si", "Si", "Si", "Si", "Si", "Ge", "Ge", "Ge", "Ge", "Ge", "Ge", "Si", "Si", "Si", "Si", "Si", "Si", "Pt", "Ge", "Ge", "Ge", "Ge", "Pt", "Pt", "Si", "Pt", "Pt", "Pt", "Si", "Ge", "Si", "Pt", "Ge", "Si", "Si", "Pt", "Pt", "Pt", "Er", "Er", "Pt", "Si", "Er", "Er", "Pt", "Pt", "Pt", "Pt", "Pt", "Pt", "Pt", "Pt", "Pt", "Pt", "Pt", "Pt", "Pt", "Er", "Er", "Er", "Er", "Pt", "Pt", "Pt", "Pt", "Pt", "Pt", "Pt", "Pt", "Pt", "Pt", "Pt", "Pt", "Er", "Er", "Er", "Er", "Pt", "Pt", "Pt", "Pt", "Pt", "Pt", "Pt", "Pt"], "cartesian_positions_angstrom": [[1.962, 7.645, -16.027], [5.883, 7.646, -16.044], [5.882, 10.556, -15.963], [1.962, 10.556, -15.961], [5.882, 4.735, -15.937], [1.958, 4.733, -15.94], [5.886, 1.766, -15.961], [1.96, 1.767, -15.958], [3.922, 0.181, -14.555], [7.843, 0.18, -14.556], [7.842, 3.33, -14.515], [3.923, 3.33, -14.517], [3.923, 9.172, -14.482], [7.842, 6.121, -14.441], [7.84, 9.172, -14.481], [3.922, 6.12, -14.441], [5.882, 7.677, -13.172], [1.962, 7.681, -13.168], [7.839, 1.716, -12.828], [3.917, 1.717, -12.829], [1.961, 4.672, -12.941], [5.881, 4.669, -12.939], [1.961, 10.686, -12.884], [5.881, 10.682, -12.889], [7.841, 7.543, -11.968], [3.924, 7.539, -11.968], [5.878, 1.921, -11.442], [1.958, 1.92, -11.443], [3.921, 9.654, -10.596], [7.843, 9.656, -10.595], [7.839, 5.597, -10.308], [3.92, 5.596, -10.308], [7.84, 2.966, -10.253], [3.918, 2.964, -10.252], [1.961, 9.738, -9.159], [5.882, 9.738, -9.16], [5.88, 2.034, -9.01], [1.958, 2.033, -9.009], [1.959, 5.869, -8.932], [5.88, 5.87, -8.93], [5.881, 11.719, -7.732], [1.961, 11.719, -7.732], [5.881, 7.883, -7.628], [1.96, 7.882, -7.629], [1.96, 3.933, -7.537], [5.88, 3.934, -7.536], [3.921, 0.002, -6.295], [3.92, 3.919, -6.189], [3.92, 7.845, -6.243], [0.0, 0.002, -6.295], [-0.0, 3.919, -6.189], [0.0, 7.845, -6.244], [3.921, 1.96, -4.852], [3.921, 5.881, -4.852], [3.921, 9.802, -4.852], [0.0, 1.96, -4.852], [0.0, 5.881, -4.852], [0.0, 9.802, -4.852], [5.881, 9.802, -3.465], [5.881, 1.96, -3.465], [5.881, 5.881, -3.465], [1.96, 9.802, -3.465], [1.96, 1.96, -3.465], [1.96, 5.881, -3.465], [5.881, 0.0, -2.079], [5.881, 3.921, -2.079], [5.881, 7.841, -2.079], [1.96, 0.0, -2.079], [1.96, 3.921, -2.079], [1.96, 7.841, -2.079], [0.0, 7.841, -0.693], [0.0, 0.0, -0.693], [0.0, 3.921, -0.693], [3.921, 7.841, -0.693], [3.921, 0.0, -0.693], [3.921, 3.921, -0.693], [0.0, 9.802, 0.693], [0.0, 1.96, 0.693], [0.0, 5.881, 0.693], [3.921, 9.802, 0.693], [3.921, 1.96, 0.693], [3.921, 5.881, 0.693], [1.96, 5.881, 2.079], [1.96, 9.802, 2.079], [1.96, 1.96, 2.079], [5.881, 5.881, 2.079], [5.881, 9.802, 2.079], [5.881, 1.96, 2.079], [1.96, 7.841, 3.465], [1.96, 0.0, 3.465], [1.96, 3.921, 3.465], [5.881, 7.841, 3.465], [5.881, 0.0, 3.465], [5.881, 3.921, 3.465], [3.921, 3.921, 4.852], [3.921, 7.841, 4.852], [3.921, 0.0, 4.852], [7.841, 3.921, 4.852], [7.841, 7.841, 4.852], [7.841, 0.0, 4.852], [3.925, 5.868, 6.238], [3.875, 9.815, 6.219], [3.918, 1.961, 6.245], [7.847, 5.887, 6.266], [7.816, 9.792, 6.26], [7.866, 1.966, 6.279], [5.806, 9.836, 7.615], [1.946, 9.805, 7.65], [5.868, 5.896, 7.658], [5.867, 1.946, 7.64], [1.987, 5.82, 7.655], [2.004, 2.007, 7.703], [2.029, 7.8, 8.971], [5.595, 7.913, 9.018], [5.927, 3.902, 9.009], [1.963, 0.003, 9.034], [5.837, 11.75, 9.056], [2.135, 3.959, 9.181], [7.7, 7.698, 10.053], [0.056, 3.852, 10.393], [-0.015, -0.006, 10.398], [3.88, 11.7, 10.485], [4.153, 4.145, 10.622], [4.111, 7.729, 10.952], [1.79, 7.944, 11.48], [7.403, 5.868, 11.536], [4.156, 1.995, 11.682], [7.899, 9.757, 11.776], [0.028, 1.94, 11.868], [3.524, 9.981, 12.027], [4.844, 5.745, 12.341], [1.895, 11.497, 13.135], [2.137, 2.097, 13.141], [5.92, 1.693, 13.456], [6.182, 9.363, 13.567], [4.612, 11.376, 13.486], [3.187, 7.462, 13.509], [6.463, 7.004, 13.641], [0.992, 6.234, 13.614], [2.867, 4.505, 13.546], [7.349, 11.44, 13.894], [5.704, 4.11, 14.009], [2.877, 11.344, 15.259], [7.036, 5.494, 15.486], [5.592, 11.393, 15.574], [0.192, 2.562, 15.766], [0.206, 8.474, 15.861], [4.224, 5.14, 15.735], [1.688, 5.597, 15.831], [4.156, 2.219, 15.931], [4.256, 8.712, 15.937], [0.374, 11.393, 16.081], [2.221, 3.884, 17.354], [2.202, 9.905, 17.509], [2.282, 7.135, 17.44], [6.08, 7.028, 17.451], [6.14, 3.948, 17.466], [2.172, 1.088, 17.511], [6.247, 1.18, 17.583], [6.239, 9.834, 17.59], [4.203, 8.467, 18.944], [4.186, 2.553, 18.929], [0.282, 8.394, 18.944], [0.302, 2.622, 18.923], [4.185, 5.488, 18.91], [4.214, 11.392, 18.898], [0.275, 5.513, 18.854], [0.288, 11.378, 19.071], [6.163, 4.053, 20.376], [6.149, 9.898, 20.432], [2.243, 4.059, 20.37], [2.268, 9.895, 20.41], [6.158, 6.954, 20.387], [6.157, 1.117, 20.414], [2.244, 6.952, 20.385], [2.265, 1.117, 20.404], [4.204, 5.506, 21.861], [4.205, 11.388, 21.827], [0.284, 5.51, 21.844], [0.29, 11.385, 21.878], [4.203, 2.587, 21.865], [4.201, 8.424, 21.881], [0.289, 2.579, 21.853], [0.286, 8.435, 21.867], [6.164, 1.101, 23.303], [6.168, 6.96, 23.347], [2.244, 1.099, 23.302], [2.239, 6.958, 23.351], [6.17, 4.051, 23.33], [6.162, 9.906, 23.322], [2.24, 4.057, 23.337], [2.242, 9.903, 23.322]]}}, {"contact_face": "(100)", "contact_strains_percent": [-3.6, -3.6], "area_angstrom2": 76.9, "formula": "Er17Ge40Pt52Si45", "electron_barrier_eV": 0.83, "hole_barrier_eV": 0.21, "interface_energy_J_per_m2": -0.24, "rough_electron_barriers_at_the_semiconductors_upper_and_lower_faces_from_the_field_in_its_middle_eV": [1.02, 0.64], "k_mesh": [4, 4, 1], "largest_force_eV_per_angstrom": 0.069, "relaxation_settled": true, "thickest_mixed_layer_angstrom": 3.4, "contact_atoms": 69, "contact_atoms_over_3.6_angstrom_from_the_semiconductors": 32, "structure_from_the_learned_potential": {"lattice_angstrom": [[3.921, 7.841, 0.0], [-7.841, 3.921, 0.0], [1.755, 3.703, 38.519]], "species": ["Pt", "Pt", "Pt", "Pt", "Pt", "Er", "Er", "Er", "Er", "Er", "Si", "Si", "Si", "Si", "Pt", "Pt", "Pt", "Ge", "Pt", "Pt", "Pt", "Pt", "Si", "Er", "Er", "Pt", "Ge", "Pt", "Ge", "Ge", "Ge", "Si", "Si", "Si", "Si", "Si", "Ge", "Ge", "Ge", "Ge", "Ge", "Si", "Si", "Si", "Si", "Si", "Ge", "Ge", "Ge", "Ge", "Ge", "Si", "Si", "Si", "Si", "Si", "Ge", "Ge", "Ge", "Ge", "Ge", "Si", "Si", "Si", "Si", "Si", "Ge", "Ge", "Ge", "Ge", "Ge", "Si", "Si", "Si", "Si", "Si", "Ge", "Ge", "Ge", "Ge", "Ge", "Si", "Si", "Si", "Si", "Si", "Ge", "Ge", "Ge", "Ge", "Ge", "Si", "Si", "Si", "Si", "Si", "Ge", "Ge", "Ge", "Ge", "Pt", "Pt", "Pt", "Ge", "Si", "Pt", "Pt", "Pt", "Pt", "Pt", "Si", "Si", "Si", "Si", "Er", "Er", "Er", "Er", "Er", "Pt", "Pt", "Pt", "Pt", "Pt", "Pt", "Pt", "Pt", "Pt", "Pt", "Pt", "Pt", "Pt", "Pt", "Pt", "Pt", "Pt", "Pt", "Pt", "Pt", "Er", "Er", "Er", "Er", "Er", "Pt", "Pt", "Pt", "Pt", "Pt", "Pt", "Pt", "Pt", "Pt", "Pt"], "cartesian_positions_angstrom": [[-0.068, 3.128, -16.274], [0.774, 8.62, -16.265], [-2.445, 6.303, -16.26], [-4.674, 9.443, -16.245], [-5.528, 3.923, -16.212], [0.353, 5.871, -16.04], [-2.795, 3.591, -15.764], [-5.181, 6.719, -15.756], [-0.397, 0.398, -15.627], [-1.982, 8.972, -15.606], [0.59, 8.093, -14.003], [-0.208, 3.696, -13.986], [-5.346, 3.715, -13.916], [-4.743, 9.434, -13.903], [-1.757, 5.745, -13.699], [-1.807, 2.018, -13.306], [0.893, 5.909, -13.116], [-4.117, 5.668, -12.995], [-3.081, 8.114, -12.804], [-5.927, 7.278, -12.801], [-0.65, 9.63, -12.758], [-3.248, 10.89, -12.564], [0.395, 1.503, -12.471], [2.054, 7.711, -11.271], [-2.52, 3.904, -11.302], [-1.001, 6.78, -11.126], [0.514, 4.873, -10.79], [-3.964, 6.511, -10.59], [-3.71, 9.256, -10.527], [-0.286, 9.187, -10.323], [0.105, 2.358, -10.223], [-2.144, 6.181, -9.167], [2.131, 5.625, -9.107], [-5.632, 5.948, -9.09], [-2.055, 1.928, -9.025], [-2.027, 9.771, -8.892], [-2.007, 4.038, -7.764], [1.97, 7.728, -7.713], [-5.868, 3.987, -7.689], [-5.84, 7.766, -7.546], [-1.982, 7.861, -7.488], [0.035, 7.825, -6.242], [-3.921, 3.934, -6.276], [-3.927, 7.839, -6.161], [0.012, 0.003, -6.284], [-0.042, 3.93, -6.291], [-3.921, 1.96, -4.852], [-3.921, 5.881, -4.852], [-3.921, 9.802, -4.852], [0.0, 1.96, -4.852], [0.0, 5.881, -4.852], [1.96, 5.881, -3.465], [-1.96, 1.96, -3.465], [-1.96, 5.881, -3.465], [-1.96, 9.802, -3.465], [-5.881, 5.881, -3.465], [1.96, 7.841, -2.079], [-1.96, 3.921, -2.079], [-1.96, 7.841, -2.079], [-5.881, 3.921, -2.079], [1.96, 3.921, -2.079], [-3.921, 7.841, -0.693], [0.0, 0.0, -0.693], [0.0, 3.921, -0.693], [0.0, 7.841, -0.693], [-3.921, 3.921, -0.693], [-3.921, 9.802, 0.693], [0.0, 1.96, 0.693], [0.0, 5.881, 0.693], [-3.921, 1.96, 0.693], [-3.921, 5.881, 0.693], [-1.96, 5.881, 2.079], [-1.96, 9.802, 2.079], [-5.881, 5.881, 2.079], [1.96, 5.881, 2.079], [-1.96, 1.96, 2.079], [-1.96, 7.841, 3.465], [-5.881, 3.921, 3.465], [1.96, 3.921, 3.465], [1.96, 7.841, 3.465], [-1.96, 3.921, 3.465], [0.0, 3.921, 4.852], [0.0, 7.841, 4.852], [-3.921, 3.921, 4.852], [-3.921, 7.841, 4.852], [0.0, 0.0, 4.852], [-0.012, 5.837, 6.248], [-3.909, 1.939, 6.17], [-3.889, 5.888, 6.307], [-3.856, 9.863, 6.166], [-0.005, 1.935, 6.354], [2.031, 5.904, 7.515], [-1.901, 10.02, 7.558], [-5.85, 5.657, 7.8], [-2.083, 1.856, 7.71], [-1.874, 5.775, 7.831], [-2.397, 8.016, 8.736], [-4.916, 7.996, 8.749], [-2.895, 3.775, 8.924], [1.343, 7.666, 9.009], [-5.464, 3.783, 9.188], [-0.775, 6.577, 10.082], [-6.3, 6.452, 10.083], [-3.613, 10.998, 10.423], [0.317, 4.523, 10.372], [-1.374, 2.594, 10.773], [-3.659, 5.451, 10.738], [-1.986, 9.117, 10.992], [-5.254, 9.084, 11.051], [1.85, 7.806, 11.399], [0.261, 9.645, 11.532], [-1.671, 4.732, 11.765], [0.449, 1.272, 11.805], [-3.659, 7.517, 11.823], [-0.923, 7.276, 13.397], [-4.204, 4.899, 13.5], [1.313, 4.075, 13.554], [-3.429, 10.35, 13.541], [-1.77, 1.8, 13.809], [-0.613, 10.001, 13.792], [-6.901, 5.26, 14.061], [1.731, 6.823, 13.985], [-1.428, 4.604, 14.057], [-3.742, 7.594, 14.112], [-5.343, 6.436, 16.004], [0.173, 5.698, 15.989], [-2.16, 8.831, 15.916], [3.29, 8.003, 16.02], [-3.018, 3.335, 15.942], [-0.234, 2.961, 16.003], [-2.58, 6.082, 16.035], [-4.948, 9.195, 15.984], [0.531, 8.413, 15.937], [-5.719, 3.685, 15.931], [-6.903, 5.274, 18.15], [-1.416, 4.504, 18.144], [-3.767, 7.633, 18.153], [1.719, 6.848, 18.155], [-0.63, 9.99, 18.097], [1.338, 4.106, 18.152], [-1.028, 7.25, 18.15], [-3.369, 10.363, 18.137], [-1.815, 1.756, 18.134], [-4.163, 4.888, 18.148], [-5.309, 6.458, 20.33], [0.145, 5.662, 20.324], [-2.22, 8.818, 20.309], [3.309, 8.005, 20.291], [-2.997, 3.342, 20.29], [-0.203, 2.929, 20.283], [-2.593, 6.068, 20.345], [-4.958, 9.188, 20.342], [0.512, 8.418, 20.266], [-5.72, 3.711, 20.304]]}, "structure_relaxed_in_r2scan": {"lattice_angstrom": [[3.921, 7.841, 0.0], [-7.841, 3.921, 0.0], [1.741, 3.663, 38.26]], "species": ["Pt", "Pt", "Pt", "Pt", "Pt", "Er", "Er", "Er", "Er", "Er", "Si", "Si", "Si", "Si", "Pt", "Pt", "Pt", "Ge", "Pt", "Pt", "Pt", "Pt", "Si", "Er", "Er", "Pt", "Ge", "Pt", "Ge", "Ge", "Ge", "Si", "Si", "Si", "Si", "Si", "Ge", "Ge", "Ge", "Ge", "Ge", "Si", "Si", "Si", "Si", "Si", "Ge", "Ge", "Ge", "Ge", "Ge", "Si", "Si", "Si", "Si", "Si", "Ge", "Ge", "Ge", "Ge", "Ge", "Si", "Si", "Si", "Si", "Si", "Ge", "Ge", "Ge", "Ge", "Ge", "Si", "Si", "Si", "Si", "Si", "Ge", "Ge", "Ge", "Ge", "Ge", "Si", "Si", "Si", "Si", "Si", "Ge", "Ge", "Ge", "Ge", "Ge", "Si", "Si", "Si", "Si", "Si", "Ge", "Ge", "Ge", "Ge", "Pt", "Pt", "Pt", "Ge", "Si", "Pt", "Pt", "Pt", "Pt", "Pt", "Si", "Si", "Si", "Si", "Er", "Er", "Er", "Er", "Er", "Pt", "Pt", "Pt", "Pt", "Pt", "Pt", "Pt", "Pt", "Pt", "Pt", "Pt", "Pt", "Pt", "Pt", "Pt", "Pt", "Pt", "Pt", "Pt", "Pt", "Er", "Er", "Er", "Er", "Er", "Pt", "Pt", "Pt", "Pt", "Pt", "Pt", "Pt", "Pt", "Pt", "Pt"], "cartesian_positions_angstrom": [[0.03, 3.163, -16.196], [0.812, 8.66, -16.135], [-2.377, 6.331, -16.054], [-4.671, 9.477, -16.135], [-5.467, 3.958, -16.122], [0.395, 5.904, -15.981], [-2.715, 3.599, -15.839], [-5.117, 6.731, -15.696], [-0.354, 0.442, -15.698], [-1.959, 9.04, -15.68], [0.598, 8.102, -13.926], [-0.162, 3.644, -13.953], [-5.311, 3.672, -13.854], [-4.704, 9.428, -13.828], [-1.758, 5.5, -13.561], [-1.887, 2.11, -13.231], [0.94, 5.942, -13.07], [-4.161, 5.619, -12.868], [-3.066, 8.025, -12.825], [-5.942, 7.28, -12.743], [-0.719, 9.553, -12.694], [-3.258, 10.906, -12.506], [0.324, 1.531, -12.441], [2.062, 7.717, -11.213], [-2.572, 3.886, -11.155], [-1.028, 6.744, -11.126], [0.505, 4.87, -10.749], [-3.966, 6.536, -10.54], [-3.718, 9.214, -10.516], [-0.276, 9.128, -10.296], [0.044, 2.353, -10.175], [-2.16, 6.169, -9.138], [2.141, 5.624, -9.098], [-5.664, 5.952, -9.08], [-2.078, 1.918, -8.961], [-2.038, 9.773, -8.899], [-2.013, 4.05, -7.736], [1.966, 7.704, -7.691], [-5.871, 3.983, -7.693], [-5.844, 7.762, -7.53], [-1.974, 7.862, -7.481], [0.031, 7.825, -6.228], [-3.937, 3.935, -6.268], [-3.925, 7.837, -6.154], [0.018, 0.0, -6.277], [-0.038, 3.932, -6.276], [-3.921, 1.96, -4.852], [-3.921, 5.881, -4.852], [-3.921, 9.802, -4.852], [0.0, 1.96, -4.852], [0.0, 5.881, -4.852], [1.96, 5.881, -3.465], [-1.96, 1.96, -3.465], [-1.96, 5.881, -3.465], [-1.96, 9.802, -3.465], [-5.881, 5.881, -3.465], [1.96, 7.841, -2.079], [-1.96, 3.921, -2.079], [-1.96, 7.841, -2.079], [-5.881, 3.921, -2.079], [1.96, 3.921, -2.079], [-3.921, 7.841, -0.693], [0.0, 0.0, -0.693], [0.0, 3.921, -0.693], [0.0, 7.841, -0.693], [-3.921, 3.921, -0.693], [-3.921, 9.802, 0.693], [0.0, 1.96, 0.693], [0.0, 5.881, 0.693], [-3.921, 1.96, 0.693], [-3.921, 5.881, 0.693], [-1.96, 5.881, 2.079], [-1.96, 9.802, 2.079], [-5.881, 5.881, 2.079], [1.96, 5.881, 2.079], [-1.96, 1.96, 2.079], [-1.96, 7.841, 3.465], [-5.881, 3.921, 3.465], [1.96, 3.921, 3.465], [1.96, 7.841, 3.465], [-1.96, 3.921, 3.465], [0.0, 3.921, 4.852], [0.0, 7.841, 4.852], [-3.921, 3.921, 4.852], [-3.921, 7.841, 4.852], [0.0, 0.0, 4.852], [-0.029, 5.845, 6.279], [-3.928, 1.944, 6.165], [-3.916, 5.892, 6.29], [-3.858, 9.841, 6.181], [-0.001, 1.944, 6.316], [2.034, 5.912, 7.532], [-1.905, 9.887, 7.59], [-5.86, 5.566, 7.74], [-2.056, 1.944, 7.629], [-1.979, 5.797, 7.772], [-2.326, 7.941, 8.923], [-4.965, 8.143, 9.064], [-2.795, 3.814, 9.004], [1.59, 7.791, 8.921], [-5.409, 3.739, 9.165], [-0.391, 6.852, 10.355], [-6.591, 6.408, 9.839], [-3.617, 11.04, 10.254], [0.439, 4.656, 10.455], [-1.336, 3.017, 11.015], [-4.0, 5.65, 10.713], [-1.94, 9.228, 11.114], [-5.333, 9.338, 11.339], [2.004, 8.12, 11.359], [0.305, 9.792, 11.522], [-1.838, 5.274, 11.498], [0.334, 1.311, 11.747], [-3.733, 7.682, 11.814], [-0.889, 7.323, 13.482], [-4.187, 4.938, 13.448], [1.34, 4.06, 13.638], [-3.339, 10.373, 13.615], [-1.751, 1.768, 13.855], [-0.578, 10.054, 13.726], [-6.858, 5.266, 13.938], [1.797, 6.804, 13.778], [-1.434, 4.592, 13.755], [-3.699, 7.607, 14.072], [-5.305, 6.428, 15.925], [0.199, 5.686, 15.811], [-2.123, 8.827, 15.878], [3.328, 7.999, 15.922], [-2.975, 3.334, 15.843], [-0.21, 2.969, 15.895], [-2.511, 6.034, 15.895], [-4.929, 9.202, 15.904], [0.568, 8.4, 15.844], [-5.68, 3.69, 15.853], [-6.863, 5.267, 18.023], [-1.384, 4.488, 18.008], [-3.723, 7.619, 18.018], [1.752, 6.847, 18.011], [-0.59, 9.98, 18.009], [1.368, 4.107, 18.021], [-0.989, 7.23, 18.016], [-3.328, 10.357, 18.02], [-1.779, 1.756, 18.007], [-4.123, 4.875, 18.026], [-5.296, 6.453, 20.165], [0.186, 5.654, 20.156], [-2.171, 8.817, 20.169], [3.351, 8.004, 20.12], [-2.977, 3.327, 20.166], [-0.188, 2.936, 20.134], [-2.559, 6.052, 20.165], [-4.906, 9.178, 20.163], [0.548, 8.411, 20.12], [-5.686, 3.694, 20.186]]}}, {"contact_face": "(100)", "contact_strains_percent": [-3.6, -3.6], "area_angstrom2": 61.5, "formula": "Er12Ge32Pt44Si36", "electron_barrier_eV": 0.64, "hole_barrier_eV": 0.4, "interface_energy_J_per_m2": -0.22, "k_mesh": [4, 4, 1], "largest_force_eV_per_angstrom": 0.059, "relaxation_settled": true, "thickest_mixed_layer_angstrom": 0.0, "contact_atoms": 56, "contact_atoms_over_3.6_angstrom_from_the_semiconductors": 32, "structure_from_the_learned_potential": {"lattice_angstrom": [[7.841, 0.0, 0.0], [0.0, 7.841, 0.0], [-0.003, -0.01, 38.176]], "species": ["Pt", "Pt", "Pt", "Pt", "Er", "Er", "Er", "Er", "Pt", "Pt", "Pt", "Pt", "Pt", "Pt", "Pt", "Pt", "Si", "Si", "Si", "Si", "Ge", "Ge", "Ge", "Ge", "Si", "Si", "Si", "Si", "Ge", "Ge", "Ge", "Ge", "Si", "Si", "Si", "Si", "Ge", "Ge", "Ge", "Ge", "Si", "Si", "Si", "Si", "Ge", "Ge", "Ge", "Ge", "Si", "Si", "Si", "Si", "Ge", "Ge", "Ge", "Ge", "Si", "Si", "Si", "Si", "Ge", "Ge", "Ge", "Ge", "Si", "Si", "Si", "Si", "Ge", "Ge", "Ge", "Ge", "Si", "Si", "Si", "Si", "Ge", "Ge", "Ge", "Ge", "Si", "Si", "Si", "Si", "Pt", "Pt", "Pt", "Pt", "Pt", "Pt", "Pt", "Pt", "Er", "Er", "Er", "Er", "Pt", "Pt", "Pt", "Pt", "Pt", "Pt", "Pt", "Pt", "Pt", "Pt", "Pt", "Pt", "Er", "Er", "Er", "Er", "Pt", "Pt", "Pt", "Pt", "Pt", "Pt", "Pt", "Pt", "Pt", "Pt", "Pt", "Pt"], "cartesian_positions_angstrom": [[0.002, 3.927, -15.531], [3.923, 7.848, -15.531], [7.843, 7.848, -15.531], [3.923, 3.927, -15.531], [5.883, 1.965, -15.464], [1.963, 1.965, -15.464], [1.963, 5.886, -15.463], [5.883, 5.886, -15.463], [7.841, 1.963, -13.26], [3.921, 1.963, -13.26], [3.921, 5.884, -13.259], [7.841, 5.884, -13.259], [5.879, 7.844, -13.223], [1.959, 3.924, -13.223], [5.879, 3.924, -13.223], [1.959, 7.844, -13.223], [7.839, 7.845, -11.863], [7.839, 3.925, -11.863], [3.919, 7.845, -11.863], [3.918, 3.925, -11.863], [7.842, 5.886, -10.397], [3.922, 5.886, -10.397], [0.001, 1.965, -10.397], [3.922, 1.965, -10.397], [5.882, 5.886, -9.035], [5.882, 1.966, -9.035], [1.961, 1.966, -9.036], [1.961, 5.886, -9.036], [5.882, 7.846, -7.634], [1.961, 3.925, -7.638], [5.882, 3.925, -7.635], [1.962, 7.846, -7.638], [3.919, 3.922, -6.244], [3.919, 0.001, -6.244], [0.002, 3.922, -6.244], [0.002, 0.001, -6.244], [3.921, 5.881, -4.852], [3.921, 1.96, -4.852], [0.0, 5.881, -4.852], [0.0, 1.96, -4.852], [5.881, 1.96, -3.465], [5.881, 5.881, -3.465], [1.96, 1.96, -3.465], [1.96, 5.881, -3.465], [5.881, 3.921, -2.079], [5.881, 0.0, -2.079], [1.96, 3.921, -2.079], [1.96, 0.0, -2.079], [0.0, 0.0, -0.693], [0.0, 3.921, -0.693], [3.921, 0.0, -0.693], [3.921, 3.921, -0.693], [0.0, 1.96, 0.693], [0.0, 5.881, 0.693], [3.921, 1.96, 0.693], [3.921, 5.881, 0.693], [1.96, 5.881, 2.079], [1.96, 1.96, 2.079], [5.881, 5.881, 2.079], [5.881, 1.96, 2.079], [1.96, 0.0, 3.465], [1.96, 3.921, 3.465], [5.881, 0.0, 3.465], [5.881, 3.921, 3.465], [3.921, 3.921, 4.852], [3.921, 0.0, 4.852], [7.841, 3.921, 4.852], [7.841, 0.0, 4.852], [3.921, 5.879, 6.245], [3.921, 1.959, 6.245], [7.842, 5.879, 6.245], [7.842, 1.959, 6.245], [5.881, 5.876, 7.644], [5.881, 1.956, 7.644], [1.961, 1.956, 7.644], [1.961, 5.877, 7.644], [5.881, 3.914, 9.007], [5.88, 7.835, 9.007], [1.96, 3.914, 9.007], [1.96, 7.835, 9.007], [3.917, 3.916, 10.474], [7.837, 3.916, 10.474], [3.917, 7.836, 10.474], [7.837, 7.836, 10.474], [3.916, 1.956, 11.833], [7.836, 5.876, 11.833], [3.916, 5.876, 11.833], [7.836, 1.956, 11.833], [1.956, 3.917, 11.864], [1.956, 7.837, 11.864], [5.877, 7.837, 11.864], [5.877, 3.917, 11.865], [1.957, 5.877, 14.071], [1.957, 1.957, 14.071], [5.877, 1.957, 14.071], [5.877, 5.878, 14.071], [3.917, -0.001, 14.143], [7.838, -0.001, 14.143], [7.838, 3.919, 14.143], [3.917, 3.919, 14.143], [1.959, -0.004, 16.246], [1.959, 3.917, 16.246], [5.879, -0.004, 16.246], [5.879, 3.917, 16.246], [3.918, 5.877, 16.252], [3.918, 1.956, 16.252], [7.839, 5.877, 16.252], [7.839, 1.956, 16.252], [1.958, 5.877, 18.392], [1.958, 1.956, 18.392], [5.878, 5.877, 18.392], [5.878, 1.956, 18.392], [3.919, -0.002, 18.394], [3.919, 3.919, 18.394], [7.84, -0.002, 18.394], [7.84, 3.919, 18.394], [1.96, -0.005, 20.534], [1.96, 3.916, 20.534], [5.881, -0.005, 20.534], [5.881, 3.916, 20.534], [3.92, 5.877, 20.54], [3.92, 1.956, 20.54], [7.84, 5.877, 20.54], [7.84, 1.956, 20.54]]}, "structure_relaxed_in_r2scan": {"lattice_angstrom": [[7.841, 0.0, 0.0], [0.0, 7.841, 0.0], [-0.002, -0.009, 37.976]], "species": ["Pt", "Pt", "Pt", "Pt", "Er", "Er", "Er", "Er", "Pt", "Pt", "Pt", "Pt", "Pt", "Pt", "Pt", "Pt", "Si", "Si", "Si", "Si", "Ge", "Ge", "Ge", "Ge", "Si", "Si", "Si", "Si", "Ge", "Ge", "Ge", "Ge", "Si", "Si", "Si", "Si", "Ge", "Ge", "Ge", "Ge", "Si", "Si", "Si", "Si", "Ge", "Ge", "Ge", "Ge", "Si", "Si", "Si", "Si", "Ge", "Ge", "Ge", "Ge", "Si", "Si", "Si", "Si", "Ge", "Ge", "Ge", "Ge", "Si", "Si", "Si", "Si", "Ge", "Ge", "Ge", "Ge", "Si", "Si", "Si", "Si", "Ge", "Ge", "Ge", "Ge", "Si", "Si", "Si", "Si", "Pt", "Pt", "Pt", "Pt", "Pt", "Pt", "Pt", "Pt", "Er", "Er", "Er", "Er", "Pt", "Pt", "Pt", "Pt", "Pt", "Pt", "Pt", "Pt", "Pt", "Pt", "Pt", "Pt", "Er", "Er", "Er", "Er", "Pt", "Pt", "Pt", "Pt", "Pt", "Pt", "Pt", "Pt", "Pt", "Pt", "Pt", "Pt"], "cartesian_positions_angstrom": [[0.002, 3.926, -15.443], [3.922, 7.846, -15.443], [7.843, 7.846, -15.443], [3.922, 3.926, -15.443], [5.882, 1.965, -15.408], [1.962, 1.965, -15.408], [1.962, 5.886, -15.408], [5.882, 5.886, -15.409], [7.842, 1.965, -13.261], [3.922, 1.965, -13.26], [3.922, 5.886, -13.261], [7.842, 5.886, -13.261], [5.882, 7.846, -13.229], [1.962, 3.925, -13.229], [5.882, 3.925, -13.229], [1.962, 7.846, -13.229], [7.842, 7.846, -11.86], [7.842, 3.925, -11.86], [3.922, 7.846, -11.86], [3.922, 3.925, -11.86], [7.842, 5.885, -10.416], [3.922, 5.885, -10.416], [0.001, 1.965, -10.416], [3.922, 1.965, -10.416], [5.882, 5.884, -9.044], [5.882, 1.964, -9.044], [1.961, 1.964, -9.045], [1.961, 5.884, -9.045], [5.882, 7.844, -7.653], [1.961, 3.923, -7.656], [5.882, 3.923, -7.653], [1.961, 7.844, -7.656], [3.92, 3.921, -6.252], [3.92, 0.0, -6.252], [0.002, 3.921, -6.252], [0.002, 0.0, -6.252], [3.921, 5.881, -4.852], [3.921, 1.96, -4.852], [0.0, 5.881, -4.852], [0.0, 1.96, -4.852], [5.881, 1.96, -3.465], [5.881, 5.881, -3.465], [1.96, 1.96, -3.465], [1.96, 5.881, -3.465], [5.881, 3.921, -2.079], [5.881, 0.0, -2.079], [1.96, 3.921, -2.079], [1.96, 0.0, -2.079], [0.0, 0.0, -0.693], [0.0, 3.921, -0.693], [3.921, 0.0, -0.693], [3.921, 3.921, -0.693], [0.0, 1.96, 0.693], [0.0, 5.881, 0.693], [3.921, 1.96, 0.693], [3.921, 5.881, 0.693], [1.96, 5.881, 2.079], [1.96, 1.96, 2.079], [5.881, 5.881, 2.079], [5.881, 1.96, 2.079], [1.96, 0.0, 3.465], [1.96, 3.921, 3.465], [5.881, 0.0, 3.465], [5.881, 3.921, 3.465], [3.921, 3.921, 4.852], [3.921, 0.0, 4.852], [7.841, 3.921, 4.852], [7.841, 0.0, 4.852], [3.921, 5.88, 6.264], [3.921, 1.96, 6.264], [7.842, 5.88, 6.264], [7.842, 1.96, 6.264], [5.881, 5.879, 7.662], [5.881, 1.958, 7.662], [1.961, 1.958, 7.662], [1.961, 5.879, 7.662], [5.881, 3.918, 9.043], [5.881, 7.839, 9.043], [1.96, 3.918, 9.042], [1.96, 7.839, 9.042], [3.92, 3.918, 10.496], [7.841, 3.918, 10.496], [3.92, 7.838, 10.496], [7.841, 7.838, 10.496], [3.92, 1.957, 11.87], [7.84, 5.878, 11.87], [3.92, 5.878, 11.87], [7.84, 1.957, 11.87], [1.96, 3.917, 11.905], [1.96, 7.838, 11.905], [5.88, 7.838, 11.905], [5.88, 3.917, 11.905], [1.959, 5.878, 14.058], [1.959, 1.957, 14.058], [5.88, 1.957, 14.058], [5.88, 5.878, 14.058], [3.92, -0.003, 14.095], [7.84, -0.003, 14.095], [7.84, 3.918, 14.095], [3.92, 3.917, 14.095], [1.959, -0.004, 16.194], [1.959, 3.917, 16.194], [5.88, -0.004, 16.194], [5.88, 3.917, 16.194], [3.92, 5.877, 16.209], [3.92, 1.957, 16.209], [7.84, 5.877, 16.209], [7.84, 1.957, 16.209], [1.96, 5.877, 18.32], [1.96, 1.956, 18.32], [5.88, 5.877, 18.32], [5.88, 1.956, 18.32], [3.92, -0.004, 18.321], [3.92, 3.917, 18.321], [7.84, -0.004, 18.321], [7.84, 3.917, 18.321], [1.959, -0.004, 20.429], [1.959, 3.916, 20.429], [5.88, -0.004, 20.429], [5.88, 3.916, 20.429], [3.92, 5.877, 20.444], [3.92, 1.956, 20.444], [7.84, 5.877, 20.444], [7.84, 1.956, 20.444]]}}], "notes_on_the_results": {"notes": ["the chemical potentials given are in the middle of the range that the two crystals allow; the search could add or remove atoms at those, as if from a reservoir, and the interface energy includes what that gained; had the two crystals been their only source, with pure elements left over, the same cells would give about 0.2 J/m², or less if those elements reacted in turn", "at hole barriers under 0.13 eV the Fermi level is inside r²SCAN's own valence band, whose holes may hold the barrier up", "in 3 of its 4 cells the two crystals have mixed, so the interface isn't abrupt: the barrier there is that of the mixed layer found, and not of the contact's own crystal and face, and the interface energy includes the heat of that reaction, as far as this thin cell and short search let it go"]}, "run_times": ["structure search with the learned potential PET-MAD, 4 runs (124 to 197 atoms): 794 to 1,624 s each on 16 vCPUs (AMD EPYC).", "r²SCAN relaxation in our DFT code, 4 runs (124 to 197 atoms): 325 to 715 s each on 16 vCPUs (AMD EPYC, Intel Xeon).", "r²SCAN single point in our DFT code (197 atoms): 766 s on 60 vCPUs (AMD EPYC).", "r²SCAN single point in our DFT code (192 atoms): 131 s on 60 vCPUs (AMD EPYC).", "r²SCAN single point in our DFT code, 2 runs (124 to 154 atoms): 144 to 364 s each on 16 vCPUs (AMD EPYC, Intel Xeon)."]}